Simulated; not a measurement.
{"formula": "C16H11BrO2", "space_group": "P-1", "property": "band gap under pressure", "method": {"name": "r²SCAN+rVV10, from cells of slightly less and more volume with the shape and atoms relaxed, at 0 K", "program": "dft", "known_error": "In our tests of r²SCAN on nine mostly stiff crystals without moments, the gap's dE/d ln V was on average 1.0 eV from the measured one and its dE/dP 7 meV per GPa, though a soft crystal's error per GPa can be many times that."}, "notes": ["The remaining notes are on the crystal's structure and ground state.", "In a crystal of molecules, the gap in r²SCAN+rVV10 was typically 35 to 45% narrower than by G₀W₀ in our tests."], "caution": "Some of these results are doubtful; see the notes after them.", "structure": {"cell": {"a": 7.406, "b": 8.113, "c": 11.174, "alpha": 90.32, "beta": 96.6, "gamma": 114.86}, "sites": [["C", "2i", 0.0648, 0.3106, 0.4005], ["C", "2i", 0.0858, 0.8325, 0.4239], ["C", "2i", 0.0987, 0.1782, 0.6296], ["C", "2i", 0.0997, 0.7669, 0.5372], ["C", "2i", 0.1173, 0.1109, 0.7533], ["C", "2i", 0.1735, 0.2544, 0.8526], ["C", "2i", 0.1848, 0.4236, 0.8438], ["C", "2i", 0.2477, 0.3193, 0.4538], ["C", "2i", 0.2379, 0.5423, 0.9496], ["C", "2i", 0.2482, 0.7191, 0.9474], ["C", "2i", 0.2683, 0.2958, 0.0685], ["C", "2i", 0.2646, 0.2534, 0.5669], ["C", "2i", 0.283, 0.4794, 0.0614], ["C", "2i", 0.3024, 0.8284, 0.0526], ["C", "2i", 0.3406, 0.5921, 0.1672], ["C", "2i", 0.3504, 0.7655, 0.1628], ["H", "2i", 0.024, 1.0019, 0.2308], ["H", "2i", 0.0508, 0.3601, 0.3116], ["H", "2i", 0.1548, 0.4689, 0.756], ["H", "2i", 0.2177, 0.8953, 0.3783], ["H", "2i", 0.2314, 0.0574, 0.7616], ["H", "2i", 0.2151, 0.7696, 0.8619], ["H", "2i", 0.3087, 0.9641, 0.0506], ["H", "2i", 0.3773, 0.3753, 0.4055], ["H", "2i", 0.3778, 0.5397, 0.2507], ["H", "2i", 0.3963, 0.8545, 0.2439], ["H", "2i", 0.4073, 0.2567, 0.6057], ["O", "2i", 0.2113, 0.191, 0.9613], ["O", "2i", 0.2994, 0.225, 0.1592], ["Br", "2i", 0.3539, 0.7893, 0.612]], "relaxed_in": "r²SCAN+rVV10", "starting_structure": "a measured one from the Crystallography Open Database"}, "values": {"gap_slope_with_pressure_meV_per_GPa": null, "gap_slope_with_log_volume_eV": null, "least_direct_gap_slope_with_log_volume_eV": null, "hydrostatic_bulk_modulus_GPa": null}, "ground_state": {"method": "r²SCAN+rVV10", "program": "dft", "energy_above_hull_meV_per_atom": 206, "band_gap_eV": 2.84, "magnetic_order": "none"}, "notes_on_the_results": {"notes": ["Under pressure the cell's shape doesn't follow smoothly, so the numbers that follow may be far off, and don't count as results. With 2% less and more volume (steps of 0.02 in ln V), and the shape and atoms relaxed, the pressure changes by +0.29 and −0.24 GPa, which is a bulk modulus of 13.4 GPa. Each 1% of volume changes a by 0.36%, b by 0.29% and c by 0.31%, and the angles too. The r²SCAN+rVV10 gap changes by −22 meV when squeezed and by +22 meV when stretched, so dE/d ln V is 1.10 eV and dE/dP is −82.1 meV per GPa. The gap stays direct, so the least direct gap has nearly the same slope.", "Its elastic constants didn't settle whether the structure is mechanically stable, and these results are for it with its symmetry kept."]}, "run_times": {"this_property": ["r²SCAN+rVV10 relaxation in a fixed cell, 11 runs (60 atoms, 75 k-points): from 47 s (1 step) to 3.5 min (10 steps) on 16 vCPUs (Intel Xeon), summing to 20 min.", "r²SCAN+rVV10 single point with band energies, 3 runs (60 atoms, 18 k-points, bands at 54 k-points): 19 to 38 s each on 16 vCPUs (Intel Xeon), summing to 90 s.", "Together these used 5.6 vCPU-hours."]}}